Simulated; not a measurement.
{"formula": "MgSiAsP", "space_group": "I2_12_12_1", "property": "lattice thermal conductivity", "of": {"temperature_K": 300}, "method": {"name": "the phonons' Boltzmann equation with three-phonon, four-phonon and isotope scattering, and wave-like tunnelling between branches, on forces from r²SCAN", "program": "The DFT code, phono3py 4.13 and FourPhonon 1.3, with our own scripts for the force constants", "known_error": "In our test of r²SCAN near 300 K on 44 crystals that are bonded in three dimensions, it lay typically 13% above single crystals' measured values and 50% above polycrystals', and one in ten was off by a factor of 2."}, "notes": ["As and P are ordered here on sites with like surroundings, over which a real sample may mix them at random. The conductivity is the ordered model's. Scattering by disorder is left out, so the disordered alloy's may be several times lower, above all where it mixes unlike masses.", "The conductivity is a mean over directions, for the perfect lattice as it is at 0 K, whether or not that survives to this temperature.", "The force constants were fitted to the forces in 178 randomly displaced supercells, with Born charges found by perturbation theory with r²SCAN.", "The strongest bonds set the cubic forces' share, which says little of a loosely held atom.", "The carriers' medians are weighted by the heat that each mode carries, and that of the free path needn't be the product of the other two. These medians follow whichever modes still carry the heat, so more scattering can raise them.", "Branches are counted from the lowest at each wavevector.", "The phonons' mesh has 1,210 wavevectors, and a listed mode's share of the heat is that of all its equivalent wavevectors together. The modes nearest Γ also stand for the longer waves that the mesh misses, so their shares, and those of the lowest frequencies, depend on the mesh.", "Tunnelling between branches is in the conductivity, and is left out of the shares of the heat and of the medians.", "The grains' walls are taken to scatter every phonon. The values by axis within one grain have the bulk crystal's tunnelling.", "Wavevectors q are in the reciprocal axes of the conventional cell.", "The remaining notes are on the crystal's structure and ground state.", "The gap in r²SCAN is typically 20 to 30% too narrow, by our tests."], "structure": {"cell": {"a": 5.78, "b": 5.853, "c": 10.44}, "sites": [["Mg", "4c", 0, 0.25, 0.1172], ["Si", "4c", 0, 0.25, 0.621], ["As", "4a", 0.2838, 0, 0.25], ["P", "4b", 0.25, 0.5452, 0]], "relaxed_in": "r²SCAN", "starting_structure": "a calculated one, made by putting other elements into a structure from the Materials Project or the Crystallography Open Database and relaxing it with the learned potential PET-OMat"}, "values": {"conductivity_W_per_m_K": 18, "conductivity_by_axis_W_per_m_K": {"a": 18, "b": 19, "c": 16}, "isotopically_pure_conductivity_W_per_m_K": 18, "conductivity_in_100_nm_grains_W_per_m_K": 7.2, "conductivity_by_axis_within_one_100_nm_grain_W_per_m_K": {"a": 7.3, "b": 8.0, "c": 6.2}, "frequency_below_which_heat_is_carried_in_100_nm_grains_cm-1": {"50%": 79, "90%": 195}, "percent_of_heat_by_the_lowest_three_branches_in_100_nm_grains": 61, "lattice_thermal_diffusivity_mm2_per_s": 11, "isochoric_heat_capacity_MJ_per_m3_K": 1.61, "heat_carriers": {"median_free_path_nm": 200, "median_speed_km_per_s": 3.3, "median_lifetime_ps": 52, "percent_of_heat_capacity_that_carries_half_the_heat": 0.73}, "frequency_below_which_heat_is_carried_cm-1": {"50%": 53, "90%": 136}, "percent_of_heat_by_frequency_cm-1": {"0 to 40": 33, "40 to 60": 22, "60 to 80": 20, "80 to 100": 7, "100 to 120": 4, "120 to 140": 4, "140 to 160": 2, "160 to 180": 2, "180 to 200": 1, "over 200": 4}, "percent_of_heat_by_branch": {"1": 28, "2": 32, "3": 22, "4": 2, "5": 3, "6": 2, "7 to 24": 10}, "modes_that_carry_the_most_heat": [{"branch": 2, "at": "q = (0, 1/11, 0)", "equivalent_wavevectors": 2, "frequency_cm-1": 21, "speed_km_per_s": 4.0, "lifetime_ps": 440, "percent_of_heat": 2.6}, {"branch": 3, "at": "q = (0, 1/11, 0)", "equivalent_wavevectors": 2, "frequency_cm-1": 32, "speed_km_per_s": 6.2, "lifetime_ps": 170, "percent_of_heat": 2.4}, {"branch": 2, "at": "q = (1/11, 0, 0)", "equivalent_wavevectors": 2, "frequency_cm-1": 21, "speed_km_per_s": 3.9, "lifetime_ps": 420, "percent_of_heat": 2.3}, {"branch": 3, "at": "q = (1/11, 1/11, 1/5)", "equivalent_wavevectors": 8, "frequency_cm-1": 64, "speed_km_per_s": 6.0, "lifetime_ps": 50, "percent_of_heat": 2.3}, {"branch": 2, "at": "q = (1/11, 1/11, 0)", "equivalent_wavevectors": 4, "frequency_cm-1": 31, "speed_km_per_s": 4.1, "lifetime_ps": 190, "percent_of_heat": 2.1}, {"branch": 3, "at": "q = (0, 1/11, 1/5)", "equivalent_wavevectors": 4, "frequency_cm-1": 52, "speed_km_per_s": 6.0, "lifetime_ps": 73, "percent_of_heat": 2.0}, {"branch": 2, "at": "q = (1/11, 1/11, 1/5)", "equivalent_wavevectors": 8, "frequency_cm-1": 35, "speed_km_per_s": 3.3, "lifetime_ps": 140, "percent_of_heat": 1.9}, {"branch": 3, "at": "q = (1/11, 0, 0)", "equivalent_wavevectors": 2, "frequency_cm-1": 32, "speed_km_per_s": 6.0, "lifetime_ps": 140, "percent_of_heat": 1.9}], "heat_capacity_weighted_anharmonic_linewidth_percent_of_frequency": 0.59, "cubic_forces_at_classical_thermal_displacements_percent_of_harmonic": 17, "four_phonon_percent_of_heat_carrying_phonons_scattering": 7, "tunnelling_percent_of_conductivity": 1}, "ground_state": {"method": "r²SCAN", "program": "dft", "energy_above_hull_meV_per_atom": 5, "magnetic_order": "none"}, "notes_on_the_results": {"notes": ["The conductivity would be 8% higher without four-phonon scattering, and 1% lower in the relaxation-time approximation.", "Our own correction for the longest sound waves, which phono3py's mesh samples poorly, gives 14% of the conductivity.", "By the fitted force constants, the lowest optical mode at Γ is 103 cm⁻¹, with 58% of its kinetic energy on As, 20% on Mg and 16% on P; and the lowest mode of the waves that double the cell, at q = (0, 1/2, 1/2), is 70 cm⁻¹, moving the atoms mostly along c, with 55% of its kinetic energy on As, 15% on Mg, 15% on P and 14% on Si.", "A separate calculation of its harmonic spectrum, by frozen waves, found no imaginary mode at its own wavevectors."]}, "run_times": {"this_property": ["Drawing of randomly displaced supercells: 2 s on 4 vCPUs (AMD EPYC).", "r²SCAN single point, 64 runs: from 9 s (40 atoms, 9 k-points) to 25 s (40 atoms, 2×2×2 k-mesh) on 16 vCPUs, summing to 13 min.", "r²SCAN single point, 118 runs: from 11 s (24 atoms, 9 k-points) to 35 s (32 atoms, 12 k-points) on 4 vCPUs (AMD EPYC), summing to 40 min.", "r²SCAN DFPT permittivity and Born charges with their ground state (8 atoms, 96 k-points, further k-points of its own for the field's response): 24 s on 16 vCPUs (AMD EPYC).", "phono3py and FourPhonon, phonon Boltzmann transport with three-phonon scattering and randomly sampled four-phonon processes, after a fit of force constants to given forces (8 atoms, 1,210 three-phonon q-points): 3.3 min on 16 vCPUs (AMD EPYC).", "Together these used 7.1 vCPU-hours."]}}